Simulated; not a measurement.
{"formula": "Ta2RhSe6", "space_group": "C2/m", "property": "optical response and colour of a metal", "method": {"name": "r²SCAN+rVV10", "program": "dft", "known_error": "In our tests on 21 metals, its reflectance near 633 nm missed the measured one by 4 percentage points in the median, but by 19 to 28 in copper, TiN and AuAl₂, and in an earlier test by 38 in VN."}, "notes": ["The spectrum is that of independent particles, without local fields or spin–orbit coupling. The free electrons' damping isn't calculated, but taken as 0.1 eV. The transitions between bands are smeared by 0.1 eV, and their lifetimes, which would smooth peaks and dips, are left out.", "A reflectance is a flat surface's at normal incidence, and the colour is that of its mirror reflection in daylight. They and ε are means over polarisations. The film is free-standing and has that mean ε, and the sunlight is AM1.5G. The sphere is far smaller than the wavelength, and a value for a range is a mean over photon energy.", "Local fields would change ε most for light polarised perpendicular to its layers.", "The lowest plasmon is taken as the first energy at which ε₁ rises through zero with an ε₂ under 2, or under 5 if that zero is sharp. The strongest peak of energy loss can lie far higher. Over 8 eV ε₁ often grazes zero, so the plasmon can be many eV wide, and another zero could have counted. Its energy hasn't been tested against measurement."], "values": {"unscreened_plasma_energy_of_free_electrons_eV": 2.09, "least_unscreened_plasma_energy_over_polarisations_eV": 0.69, "polarisation_of_plasmon_and_onset": "in the direction in which the crystal conducts best", "lowest_plasmon_eV": 20.72, "interband_onset_eV": null, "reflectance_percent": {"450 nm": 39, "550 nm": 35, "633 nm": 33, "650 nm": 33}, "permittivity_at_633_nm": {"ε1": 11, "ε2": 6.1}, "interband_ε2": {"0.5 eV": 20, "0.75 eV": 6.2, "1 eV": 5.8, "1.25 eV": 5.1, "1.5 eV": 4.3, "2 eV": 5.9, "3 eV": 11, "5 eV": 9.6}, "colour_CIELAB": {"L*": 66, "a*": -2, "b*": -5, "C*": 5}, "sunlight_absorbed_by_an_opaque_piece_percent": 64, "daylight_through_a_10_nm_film_percent": 44, "width_of_hyperbolic_range_eV": 0.14, "absorption_of_a_small_sphere_in_water_um2_per_um3": {"400 to 700 nm": 8.1, "700 to 1350 nm": 5.1}, "mean_interband_ε2_from_800_to_2500_nm": 6.9}, "structure": {"cell": {"a": 15.996, "b": 3.519, "c": 7.58, "beta": 109.65}, "sites": [["Rh", "2a", 0, 0, 0], ["Ta", "4i", 0.351, 0, 0.6939], ["Se", "4i", 0.1674, 0, 0.0759], ["Se", "4i", 0.1692, 0, 0.5697], ["Se", "4i", 0.4871, 0, 0.2316]], "relaxed_in": "r²SCAN+rVV10", "starting_structure": "a calculated one from the Alexandria database"}, "ground_state": {"method": "r²SCAN+rVV10", "program": "dft", "energy_above_hull_meV_per_atom": 56, "magnetic_order": "none"}, "notes_on_the_results": {"notes": ["The free electrons' plasma energy is 2.09 eV (3.3 along b, 1.2 at 50° from c and 0.7 at 30° from a). The plasmon is given for light polarised in the direction in which the crystal conducts best. That polarisation's ε₁ first rises through zero at 1.29 eV, but with an ε₂ of 5.3 that is too damped to count as a plasmon. The lowest zero that is sharp, or has little loss, is the plasmon at 20.72 eV.", "Up to 8 eV, the mean ε₂ of the transitions between bands has local peaks of 21 at 0.4 eV and 12 at 3.2 eV. For light polarised in the direction in which the crystal conducts best, the ε₂ of the transitions between bands is already over 1 at 0.3 eV, the lowest energy that is looked at, so no onset is given. A clear window, in which it stays under 1 just above the plasmon, is looked for only where the plasmon lies under 5 eV.", "At 633 nm, depending on the polarisation, the reflectance runs from 32 to 34%, a contrast of 3 points by the unrounded values.", "Between 0.5 and 5 eV, a small sphere of it in water absorbs with its most prominent peak at 1.23 eV, where its cross-section for each volume is 7.8 μm² per μm³ and ε is −1.3 + 5.9i for the polarisation that absorbs most. By 5 eV that cross-section has risen further, to 39. The sphere's plasmon needs ε₁ near −3.5 and a small ε₂.", "From 0.59 eV to 0.73 eV the crystal is hyperbolic: ε₁ is negative for one polarisation and positive for another, and in both larger in size than ε₂. The loss matters least at 0.68 eV, where ε is −22 + 18i along b and 10 + 1.5i at 29° from c. Its lower end is set by the negative ε₁, and just beyond it ε is −33 + 34i along b. Its upper end is set by the negative ε₁, and just beyond it ε is −14 + 14i along b."]}, "run_times": {"this_property": ["r²SCAN+rVV10 single point with independent-particle optics (9 atoms, 405 k-points, 143 bands, k·p interpolation between the k-points): 45 s on 16 vCPUs (AMD EPYC)."]}}